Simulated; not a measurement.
{"formula": "Pt5TlSi", "space_group": "P4/mmm", "property": "phonon-limited electrical resistivity", "method": {"name": "Harmonic phonons and their coupling to the electrons by linear response in PBEsol, with spin–orbit coupling, and then the Boltzmann equation, whose result our own script scales to the converged plasma energy", "program": "dft", "known_error": "In our tests on 16 heavy metals it gave 0.6 to 1.3 times the measured resistivities, and typically 0.85 times."}, "notes": ["The mesh of phonons stands for a supercell 12 Å wide. The electrons' smearing of 0.4 eV, with which the phonons were calculated, can hide a weak charge-density wave. For the sums over the Fermi surface, the phonons and their coupling were interpolated onto a much denser mesh.", "The resistivity that is given without an axis is the inverse of the conductivity's mean over directions, the mean free path is a mean too, and the plasma energy a root mean square.", "The mean free path isn't scaled to the converged plasma energy, and its convergence with the mesh for the Fermi surface wasn't checked. With an eighth of the points on the mesh for the Fermi surface, the resistivity comes out within 1%, and the wire's differs by under 1%. The full mesh's density of states is within 3% of the converged one. The phonons' own mesh wasn't refined. At q = (0.5, 0, 0), q = (0.5, 0, 0.5), q = (0.5, 0.5, 0) and q = (0.5, 0.5, 0.5) in the reciprocal axes of the cell that is given, where a distortion would double the primitive cell, the phonons are merely interpolated, so an instability there could be missed.", "In our tests on 19 superconductors, which were without spin–orbit coupling, λ in PBEsol missed the value inferred from experiment by a factor of 1.4 on average.", "It's in PBEsol since we don't run r²SCAN's linear response with spin–orbit coupling."], "caution": "Some of these results are doubtful; see the notes after them.", "values": {"resistivity_300K_microohm_cm": 27, "resistivity_by_axis_300K_microohm_cm": {"a": 23, "c": 43}, "resistivity_rise_300K_percent_per_K": 0.35, "resistivity_77K_microohm_cm": 5.6, "resistivity_of_8nm_wire_along_best_of_three_axes_300K_microohm_cm": 38, "current_weighted_mean_free_path_300K_nm": 6.5, "drude_lifetime_300K_fs": 12, "electronic_thermal_conductivity_by_wiedemann_franz_300K_W_per_m_K": 27, "plasma_energy_eV": 3.9, "plasma_energy_by_axis_eV": {"a": 4.2, "c": 3.2}, "root_mean_square_fermi_speed_1e6_m_per_s": 0.4, "states_of_both_spins_at_fermi_level_per_eV_per_atom": 0.57, "electron_phonon_coupling_lambda": 0.37, "transport_electron_phonon_coupling": 0.39, "phonon_energy_below_which_half_of_the_transport_coupling_lies_meV": 9.3, "phonon_energy_below_which_half_of_the_resistivity_at_77K_lies_meV": 8.7}, "structure": {"cell": {"a": 3.969, "c": 7.221}, "sites": [["Pt", "1a", 0, 0, 0], ["Pt", "4i", 0, 0.5, 0.3019], ["Tl", "1c", 0.5, 0.5, 0], ["Si", "1b", 0, 0, 0.5]], "relaxed_in": "r²SCAN", "starting_structure": "a calculated one from the Materials Project"}, "ground_state": {"method": "r²SCAN", "program": "dft", "energy_above_hull_meV_per_atom": 20, "magnetic_order": "none"}, "notes_on_the_results": {"notes": ["A separate calculation in r²SCAN, without spin–orbit coupling, gave 18 μΩ cm at 300 K, so either value may be well off.", "The values aren't for the structure given, but for the one to which it relaxes again in PBEsol without spin–orbit coupling, where its volume is 1.6% smaller.", "The density of states is averaged over much less than 0.1 eV, and a mean over that range differs from it.", "In μΩ cm, the resistivity is 1207 times the transport coupling, λ_tr, over the square of the plasma energy in eV, times 0.98 for how fully 300 K excites the phonons, and times 0.90 for the rest: the current favours the states that scatter least, and the bands change within kT of the Fermi level. The rise with temperature and the value at 77 K are by Ziman's formula, which at 77 K lay 10 to 80% above the full Boltzmann equation in our tests.", "The wire is a square one along a, the best of three directions at right angles, whose walls scatter every electron diffusely. Wires in other directions may differ: in our two tests on cubic metals, they gave up to 7% more in NiAl, and about twice as much in ReO₃."]}, "run_times": {"this_property": ["PBEsol single point, 2 runs (7 atoms): 3 s (72 k-points) and 16 s (810 k-points) on 4 vCPUs.", "PBEsol relaxation (7 atoms, 384 k-points, 5 steps): 20 s on 4 vCPUs (Intel Xeon).", "PBEsol+SOC DFPT electron–phonon coupling with its ground state, Boltzmann resistivity and Eliashberg equations (7 atoms, 486 k-points, 18-point q-mesh, 9,216-point fine k- and q-mesh): 32 min on 60 vCPUs (Intel Xeon).", "Together these used 32 vCPU-hours."]}}